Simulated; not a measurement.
{"formula": "SrRhSn", "space_group": "C2/m", "property": "optical response and colour of a metal", "method": {"name": "r²SCAN", "program": "dft", "known_error": "In our tests on 21 metals, its reflectance near 633 nm missed the measured one by 4 percentage points in the median, but by 19 to 28 in copper, TiN and AuAl₂, and in an earlier test by 38 in VN."}, "notes": ["The spectrum is that of independent particles, without local fields or spin–orbit coupling. The free electrons' damping isn't calculated, but taken as 0.1 eV. The transitions between bands are smeared by 0.1 eV, and their lifetimes, which would smooth peaks and dips, are left out.", "A reflectance is a flat surface's at normal incidence, and the colour is that of its mirror reflection in daylight. They and ε are means over polarisations. The film is free-standing and has that mean ε, and the sunlight is AM1.5G. The sphere is far smaller than the wavelength, and a value for a range is a mean over photon energy.", "The lowest plasmon is taken as the first energy at which ε₁ rises through zero with an ε₂ under 2, or under 5 if that zero is sharp. The strongest peak of energy loss can lie far higher. Over 8 eV ε₁ often grazes zero, so the plasmon can be many eV wide, and another zero could have counted. Its energy hasn't been tested against measurement."], "caution": "The crystal's structure or ground state is in some doubt; see the notes after the results.", "structure": {"cell": {"a": 12.127, "b": 4.61, "c": 5.71, "beta": 100.04}, "sites": [["Sr", "4i", 0.1214, 0, 0.3252], ["Rh", "4i", 0.202, 0, 0.8738], ["Sn", "4i", 0.3997, 0, 0.1663]], "relaxed_in": "r²SCAN", "starting_structure": "a calculated one from the Alexandria database"}, "values": {"unscreened_plasma_energy_of_free_electrons_eV": 3.05, "least_unscreened_plasma_energy_over_polarisations_eV": 1.42, "polarisation_of_plasmon_and_onset": "in the direction in which the crystal conducts best", "lowest_plasmon_eV": 11.91, "interband_onset_eV": null, "reflectance_percent": {"450 nm": 45, "550 nm": 53, "633 nm": 58, "650 nm": 58}, "permittivity_at_633_nm": {"ε1": -4.2, "ε2": 17}, "interband_ε2": {"0.5 eV": 33, "0.75 eV": 26, "1 eV": 22, "1.25 eV": 22, "1.5 eV": 19, "2 eV": 16, "3 eV": 7.2, "5 eV": 6.0}, "plasmonic_quality_−ε1/ε2_at_633_nm": 0.25, "colour_CIELAB": {"L*": 78, "a*": 1, "b*": 9, "C*": 9}, "sunlight_absorbed_by_an_opaque_piece_percent": 46, "daylight_through_a_10_nm_film_percent": 34, "width_of_hyperbolic_range_eV": 0.0, "absorption_of_a_small_sphere_in_water_um2_per_um3": {"400 to 700 nm": 24, "700 to 1350 nm": 4.8}, "mean_interband_ε2_from_800_to_2500_nm": 24}, "ground_state": {"method": "r²SCAN", "program": "dft", "energy_above_hull_meV_per_atom": 30, "magnetic_order": "none"}, "notes_on_the_results": {"notes": ["The free electrons' plasma energy is 3.05 eV (4.7 along b, 2.0 at 15° from a and 1.4 at 25° from c). The plasmon is given for light polarised in the direction in which the crystal conducts best. That polarisation's ε₁ first rises through zero at 4.30 eV, but with an ε₂ of 3.8 that is too damped to count as a plasmon. With such a loss a zero counts only if its width is under a fifth of its energy, and this one's width is 2.04 eV. The lowest zero that is sharp, or has little loss, is the plasmon at 11.91 eV.", "For light polarised in the direction in which the crystal conducts best, the ε₂ of the transitions between bands is already over 1 at 0.3 eV, the lowest energy that is looked at, so no onset is given. A clear window, in which it stays under 1 just above the plasmon, is looked for only where the plasmon lies under 5 eV.", "At 633 nm, by axis, ε is −11 + 13i along b, −4.9 + 21i at 33° from a and 3.1 + 17i at 23° from c. Depending on the polarisation, the reflectance runs from 48 to 68%, a contrast of 20 points.", "The absorption of a small sphere of it in water has no strong, clear peak between 0.5 and 5 eV, but rises to 68 μm² per μm³ by 5 eV. The sphere's plasmon needs ε₁ near −3.5 and a small ε₂.", "From 0.3 eV, the lowest energy that is looked at, to 3.92 eV, ε₁ is negative for one polarisation and positive for another, and that is the widest of several such stretches. But to count as hyperbolic it has to be larger in size than ε₂ in both, and no such range is 0.05 eV wide. Within that stretch it comes nearest at 0.50 eV, where ε is −45 + 55i along b and 13 + 18i at 20° from c.", "The remaining notes are on the crystal's structure and ground state.", "Another structure of this formula, one from Alexandria in space group P4/nmm, lies 9 meV per atom below the crystal."]}, "run_times": {"this_property": ["r²SCAN single point with independent-particle optics (6 atoms, 420 k-points, 210-point k-mesh for the optics, 106 bands, k·p interpolation between the k-points): 2.1 min on 4 vCPUs (Intel Xeon)."]}}